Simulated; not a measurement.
{"formula": "Ga3Al2P3S3", "space_group": "Pmm2", "property": "band gap", "method": {"name": "HSE06, without phonons or spin–orbit coupling, but for the values that name the coupling", "program": "dft", "known_error": "In our tests on 150 semiconductors to which it gave 1 to 4 eV, HSE06 missed the measured gap by 0.3 eV on average, and was up to about 1 eV too narrow in ionic ones."}, "notes": ["Coordinates of k are in the reciprocal axes of the conventional cell."], "structure": {"cell": {"a": 3.784, "b": 11.364, "c": 5.423}, "sites": [["Ga", "1a", 0, 0, 0], ["Ga", "2h", 0.5, 0.1678, 0.492], ["Al", "2g", 0, 0.344, 0.9824], ["P", "1c", 0.5, 0, 0.7445], ["P", "2g", 0, 0.1737, 0.2393], ["S", "1b", 0, 0.5, 0.2175], ["S", "2h", 0.5, 0.3362, 0.7348]], "relaxed_in": "r²SCAN", "starting_structure": "a calculated one, made by putting other elements into a structure from the Materials Project or the Crystallography Open Database and relaxing it with the learned potential PET-OMat"}, "values": {"band_gap_eV": 2.67, "gap_type": "indirect", "valence_top_at": "Γ", "conduction_bottom_at": "zone-boundary point k = (0.5, 0.5, 0)", "least_direct_gap_eV": 2.74, "least_direct_gap_at": "Γ", "band_gap_with_spin_orbit_eV": 2.67}, "ground_state": {"method": "r²SCAN", "program": "dft", "energy_above_hull_meV_per_atom": 37, "band_gap_eV": 2.2, "magnetic_order": "none"}, "notes_on_the_results": {"notes": ["Spin–orbit coupling doesn't change the gap in r²SCAN on this structure, and so is taken not to change HSE06's."]}, "run_times": {"this_property": ["HSE06 single point with band energies (11 atoms, 36 k-points, bands at 7 k-points): 21 s on 16 vCPUs (AMD EPYC).", "r²SCAN+SOC single point with band energies (11 atoms, 40 k-points, with a search for the band edges over many further k-points): 37 s on 16 vCPUs (AMD EPYC).", "Together these used 15 vCPU-minutes.", "Of these, the runs added for a study of the band edges with spin–orbit coupling (methods run: r²SCAN+SOC) used 9.9 vCPU-minutes.", "A calculation may also rest on runs that weren't added for it."]}}